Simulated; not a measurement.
{"formula": "Ti4CNS2", "space_group": "P-3m1", "property": "relaxed structure and formation energy", "method": {"name": "r²SCAN", "program": "dft", "known_error": "On compounds other than oxides and halides in our tests, it missed measured formation enthalpies by 0.06 eV per atom and volumes by 1.6% on average. Its competing phases and elements may have used one too. Put on one zero, their energies agreed within 0.13 meV per atom in nine of ten, but about one magnetic run in fifty ended in another state."}, "notes": ["A learned potential took the relaxation's first steps, and DFT finished it. No distortion of lower symmetry was looked for, except any that an order of spins or orbitals brings, so the crystal may be unstable against one.", "The hull is built from a list of measured and predicted phases of these elements, in the same method. Most of those were relaxed by a learned potential and then loosely by DFT, which in a few left the potential's cell as it was.", "In our tests the cohesive energies of 22 transition metals missed by 0.4 eV per atom on average, and a compound carries its elements' errors in proportion.", "The states at the Fermi level are averaged over about 0.1 eV.", "A label such as Ti1 counts that element's sites, in the structure's order.", "Our list of phases has no other structure of this formula, so none was compared."], "values": {"formation_energy_eV_per_atom": -1.595, "energy_above_hull_meV_per_atom": 17, "cohesive_energy_eV_per_atom": 6.23, "band_gap_eV": 0.0, "states_at_fermi_level_per_eV_per_atom": 0.42, "unenhanced_sommerfeld_coefficient_mJ_per_K2_per_mol_of_atoms": 0.98, "density_g_per_cm3": 4.75, "volume_Å3_per_atom": 12.31, "magnetic_order": "none", "dimensions_of_bonding": 3, "is_polar": false, "nearest_neighbours_Å": {"Ti–N": 2.12, "Ti–C": 2.15, "Ti–S": 2.51}, "neighbours": {"Ti1": "3 C at 2.15 Å, 3 S at 2.52 Å and 10 Ti (3 at 2.88, 6 at 3.20 and 1 at 3.40 Å) [TiC₃S₃ octahedron, angles 79 to 96°]", "Ti2": "3 N at 2.12 Å, 3 S at 2.51 Å and 10 Ti (3 at 2.79, 6 at 3.20 and 1 at 3.40 Å) [TiN₃S₃ octahedron, angles 79 to 98°]", "C": "6 Ti at 2.15 Å", "N": "6 Ti at 2.12 Å", "S": "6 Ti (3 at 2.51 and 3 at 2.52 Å)"}, "lowest_mixture_of_other_formulas": [{"formula": "Ti2CS", "space_group": "P6_3/mmc", "share_of_atoms": 0.5, "formation_energy_eV_per_atom": -1.427, "structure_is_from": "the Materials Project"}, {"formula": "TiN", "space_group": "Fm-3m", "share_of_atoms": 0.25, "formation_energy_eV_per_atom": -1.943, "structure_is_from": "the Materials Project"}, {"formula": "TiS", "space_group": "P-6m2", "share_of_atoms": 0.25, "formation_energy_eV_per_atom": -1.651, "structure_is_from": "the Materials Project"}], "energy_above_that_mixture_meV_per_atom": 17}, "structure": {"cell": {"a": 3.201, "c": 11.098}, "sites": [["Ti", "2d", "1/3", "2/3", 0.0994], ["Ti", "2d", "1/3", "2/3", 0.4058], ["C", "1a", 0, 0, 0], ["N", "1b", 0, 0, 0.5], ["S", "2d", "1/3", "2/3", 0.7467]], "relaxed_in": "r²SCAN", "before_relaxation": {"source": "a calculated one from the Open Quantum Materials Database", "space_group": "P-3m1", "cell": {"a": 3.198, "c": 11.13}, "sites": [["Ti", "2d", "1/3", "2/3", 0.0997], ["Ti", "2d", "1/3", "2/3", 0.4049], ["C", "1a", 0, 0, 0], ["N", "1b", 0, 0, 0.5], ["S", "2d", "1/3", "2/3", 0.7473]]}}, "notes_on_the_results": {"notes": ["Through its 3 C and 3 S, Ti1 shares a face with 1 Ti, edges with 9 Ti, and corners with 9 Ti (Ti–C/S–Ti 137 to 180°). Through its 3 N and 3 S, Ti2 shares a face with 1 Ti, edges with 9 Ti, and corners with 9 Ti (Ti–N/S–Ti 137 to 180°).", "The formation energy is relative to ω-Ti (lower in r²SCAN than its usual form), graphite, N₂ molecules and orthorhombic S₈.", "No lower state came from starting with parallel spins."]}, "run_times": {"relaxation_and_ground_state": ["The learned potential PET-MAD, first guess at the structure, which DFT may not use (8 atoms): 14 s on 4 vCPUs (AMD EPYC).", "r²SCAN single point, 5 runs (8 atoms): from 9 s (450 k-points, light settings) to 15 s (900 k-points) on 4 vCPUs (AMD EPYC), summing to 62 s.", "r²SCAN relaxation (8 atoms, 576 k-points, 7 steps): 8 s on 16 vCPUs (AMD EPYC).", "r²SCAN single point with band energies (8 atoms, 576 k-points, bands at 230 k-points): 7 s on 16 vCPUs (AMD EPYC).", "Together these used 9.1 vCPU-minutes."]}}